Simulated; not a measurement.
{"formula": "Ag2ZrTe3", "space_group": "C2/m", "property": "surface energy and band edges", "of": {"face": "(4 0 -1)", "termination": "Te, with half a plane of Ag at 0.27 Å and Te at 1.27 Å beneath it as cut"}, "method": {"name": "r²SCAN+rVV10 on a slab, with HSE06 for the band edges that are marked so", "program": "dft", "known_error": "In our tests on ten faces, ionisation energies were on average 0.4 eV off in HSE06 and 0.8 in r²SCAN, and up to 1.1 and 1.7 too low (MgO), and seven faces' affinities 0.3 and 0.4 eV off on average, and up to 0.9 and 1.2; the surface energy is untested."}, "notes": ["The cut isn't flat, but goes round some atoms.", "The slab is bare and stoichiometric. A learned potential (PET-OMat) chose its cut and starting positions, from which r²SCAN+rVV10 relaxed it, with its middle held. A reconstruction may have been missed.", "The values leave out spin–orbit coupling.", "The remaining notes are on the crystal's structure and ground state.", "r²SCAN+rVV10 puts Cu's and Ag's filled d levels too high, so such a compound's gap is typically 0.6 to 1.1 eV too narrow, and can close."], "values": {"surface_energy_J_per_m2": 0.36, "ionisation_energy_eV": 4.97, "electron_affinity_eV": 4.41, "ionisation_energy_hse06_eV": 5.14, "electron_affinity_hse06_eV": 4.25, "gap_at_face_eV": 0.56, "tensile_surface_stress_averaged_over_directions_N_per_m": 0.2, "outer_atoms_move_out_from_slab_middle_A": {"Te": 0.07}}, "structure": {"cell": {"a": 21.019, "b": 4.216, "c": 7.533, "beta": 92.97}, "sites": [["Ag", "4i", 0.04, 0, 0.1584], ["Ag", "4i", 0.2921, 0, 0.5506], ["Zr", "4i", 0.3536, 0, 0.9367], ["Te", "4i", 0.0962, 0, 0.8311], ["Te", "4i", 0.2429, 0, 0.1981], ["Te", "4i", 0.4217, 0, 0.6268]], "relaxed_in": "r²SCAN+rVV10", "starting_structure": "a calculated one, made by putting other elements into a structure from the Materials Project or the Crystallography Open Database and relaxing it with the learned potential PET-OMat", "slab": {"atoms": 60, "thickness_A": 22.1, "surface_cell": {"a": 4.22, "b": 18.04, "gamma": 83.3}}}, "ground_state": {"method": "r²SCAN+rVV10", "program": "dft", "energy_above_hull_meV_per_atom": 7, "magnetic_order": "none"}, "notes_on_the_results": {"notes": ["The cut breaks 2.6 Ag–Te (2.87 Å) and 2.6 Zr–Te (3.13 Å) bonds per nm², besides 1.3 Ag–Ag (2.85 Å) contacts, for the two new faces together."]}, "run_times": {"this_property": ["The learned potential PET-OMat, first guess at the structure, which DFT may not use (12 atoms): 12 s on 4 vCPUs (AMD EPYC).", "The learned potential PET-OMat, screening and relaxations of candidate slabs, 3 runs (at most 128 atoms): from 37 s (1 face) to 3.3 min (15 faces) on 16 vCPUs (Intel Xeon), summing to 4.9 min.", "r²SCAN+rVV10 relaxation in a fixed cell, 6 runs (cell with vacuum): from 21 s (24 atoms, 12 k-points, 4 steps) to 1.8 min (60 atoms, 12 k-points, 5 steps) on 16 vCPUs (AMD EPYC), summing to 4.6 min.", "r²SCAN+rVV10 single point, 11 runs: from 11 s (12 atoms, 126 k-points) to 64 s (60 atoms, 14 k-points, cell with vacuum) on 16 vCPUs, summing to 5.0 min.", "r²SCAN+rVV10 single point (24 atoms, 8 k-points, cell with vacuum): 42 s on 4 vCPUs (Intel Xeon).", "r²SCAN+rVV10 single point with band energies, 3 runs (cell with vacuum): from 60 s (36 atoms, 28 k-points, bands at 26 k-points) to 1.9 min (60 atoms, 14 k-points, bands at 14 k-points) on 16 vCPUs (AMD EPYC), summing to 4.0 min.", "r²SCAN+rVV10 single point with band energies, 2 runs (12 atoms, 64 k-points, bands at 1 k-point): 16 s each on 4 vCPUs (AMD EPYC).", "HSE06 single point with band energies (12 atoms, 64 k-points, bands at 5 k-points): 60 s on 16 vCPUs (AMD EPYC).", "HSE06 single point (12 atoms, 64 k-points): 5.2 min on 16 vCPUs (AMD EPYC).", "HSE06 single point with band energies (12 atoms, 64 k-points, bands at 1 k-point): 74 s on 16 vCPUs (AMD EPYC).", "HSE06 single point, 3 runs (cell with vacuum): from 75 s (24 atoms, 12 k-points) to 1.9 min (36 atoms, 4 k-points) on 16 vCPUs (AMD EPYC), summing to 4.7 min.", "Together these used 8.3 vCPU-hours.", "These runs were for 3 cuts of its faces together."]}}